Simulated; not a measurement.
{"property": "how strain changes a point defect's energies", "host": "B2 NiAl", "formula": "NiAl", "defect": "Co on a site of Ni", "symbol": "Co_Ni", "method": "Plane-wave PAW DFT, in a supercell of 128 sites with 6×6×6 k-points, Methfessel–Paxton smearing of 0.2 eV and the defect's own symmetry, at 0 K and without vibrations, dispersion or spin–orbit coupling. It started on that site and was rattled and relaxed, and no other site was searched. PBEsol relaxed the atoms to 0.005 eV/Å without strain, and to 0.01 at each strain of the series. r²SCAN and RPBE each moved the atoms again, without strain. Each method has its own lattice and elastic constants, and its cutoff's middle is 390 eV in PBEsol, 570 eV in r²SCAN and 390 eV in RPBE. Each relaxed cell was searched for lower electronic states of that symmetry. A strained one starts from the unstrained structure and magnetic order, so another form may come lower under strain. Dipoles come from the stress less the perfect supercell's, averaged over the defect's own symmetry.", "known_error": "On about 4×4×4 k-points the main method (PBEsol, or RPBE in Fe, Co and Ni) missed 63 measured volumes of solutes and vacancies in elemental metals by just over 25% of their mean size on average, with every clear sign right, which narrowly fails a mark that was set beforehand. It was worst in iron and for both vacancies that were checked, whose contractions came out about twice the measured ones. No compound was checked. The series' departures from straight lines depend on the k-mesh, and are unsure.", "definitions": "Strain and stress are positive in tension. The conventional cell's a lies along x and its b in the plane of x and y, and tensors are listed as xx, yy, zz, yz, xz and xy. The elastic dipole is minus the formation energy's slope in the strain, with the atoms' chemical potentials fixed. The relaxation volume is that energy's slope in the pressure, where 1 Å³ is 6.24 meV/GPa. It's the crystal's change of volume at a fixed number of sites. An atom's listed neighbours are only its nearest, and may leave out bonds that are over about a tenth longer. Under biaxial strain the crystal is a film on the named plane with a free face, and under uniaxial stress a bar along the named direction with free sides, both by linear elasticity.", "notes": [], "host_crystal": {"space_group": "Pm-3m", "a_b_c_Å": {"PBEsol": [2.862, 2.862, 2.862], "r²SCAN": [2.864, 2.864, 2.864], "RPBE": [2.916, 2.916, 2.916]}, "volume_per_atom_Å3": {"PBEsol": 11.72, "r²SCAN": 11.74, "RPBE": 12.4}, "bulk_modulus_GPa": {"PBEsol": 173, "r²SCAN": 176, "RPBE": 149}, "elastic_constants_in_PBEsol_GPa": {"C11": 225, "C12": 147, "C44": 128}}, "structure_in_PBEsol": {"point_group_within_0.04_Å": "m-3m", "in_words": "One Co has 8 Al at 2.47 Å, and lies on a site of Ni, which in the perfect crystal has 8 neighbours at a mean 2.48 Å.", "nearest_atoms_Å": ["Co 0.00 0.00 0.00", "Al 1.43 1.43 1.43", "Al -1.43 1.43 1.43", "Al -1.43 -1.43 1.43", "Al 1.43 1.43 -1.43", "Al -1.43 1.43 -1.43", "Al 1.43 -1.43 1.43", "Al -1.43 -1.43 -1.43", "Al 1.43 -1.43 -1.43"]}, "change_in_the_cell's_moment_μB": {"PBEsol": 0.0, "r²SCAN": 1.5, "RPBE": 0.0}, "guest's_moment_μB": {"PBEsol": 0.0, "r²SCAN": 1.1, "RPBE": 0.0}, "Bader_charges_and_volumes_in_PBEsol": "Co -1.92 e and 17.7 Å³; the perfect host's Al +1.74 e and 6.2 Å³; the perfect host's Ni -1.74 e and 17.2 Å³", "elastic_dipole_eV": {"PBEsol": [-0.9, -0.9, -0.9, 0.0, 0.0, 0.0], "r²SCAN": [0.2, 0.2, 0.2, 0.0, 0.0, 0.0], "RPBE": [-0.9, -0.9, -0.9, 0.0, 0.0, 0.0]}, "relaxation_volume_Å3": {"PBEsol": -0.8, "r²SCAN": 0.2, "RPBE": -0.9}, "slopes_of_the_formation_energy": {"meV_per_%_of_biaxial_strain": {"(0 0 1)": {"PBEsol": 6, "r²SCAN": -1, "RPBE": 6}}, "meV_per_%_of_strain_under_uniaxial_stress": {"[1 0 0]": {"PBEsol": 2, "r²SCAN": 0, "RPBE": 2}}}, "agreement_of_the_methods": "Each of the defect's volumes and slopes has 3 methods. Of the 1 that aren't close to zero, they differ on the sign of 1 (the volume of the defect), and their range is a median 116% of the largest size.", "series_in_PBEsol": {"hydrostatic_pressure": {"volume_change_%": [-1.5, 0.0, 1.5], "pressure_GPa": [2.68, 0.0, -2.5], "defect": {"change_in_formation_energy_meV": [-14, 0, 13], "mean_distance_from_Co_to_its_8_nearest_Al_Å": [2.455, 2.467, 2.48]}}, "biaxial_strain_on_(0 0 1)": {"strain_%": [-2.0, -1.0, 0.0, 1.0, 2.0], "stress_GPa": [-3.42, -1.75, 0.0, 1.86, 3.87], "volume_change_per_unit_strain": 0.69, "defect": {"change_in_formation_energy_meV": [-8, -4, 0, 8, 18], "mean_distance_from_Co_to_its_8_nearest_Al_Å": [2.456, 2.462, 2.467, 2.473, 2.478]}}, "uniaxial_stress_along_[1 0 0]": {"strain_%": [-1.0, 0.0, 1.0], "stress_GPa": [-1.16, 0.0, 1.02], "volume_change_per_unit_strain": 0.21, "defect": {"change_in_formation_energy_meV": [-1, 0, 3], "mean_distance_from_Co_to_its_8_nearest_Al_Å": [2.466, 2.467, 2.469]}}}, "run_times": ["PBEsol relaxation, in the DFT code (128 atoms): 64 s on 32 vCPUs (Intel Xeon).", "PBEsol relaxation and search for lower states of the perfect supercell, in the DFT code (128 atoms): 56 s on 32 vCPUs (AMD EPYC).", "PBEsol relaxation and search for lower states, in the DFT code (128 atoms): 126 s on 32 vCPUs (AMD EPYC).", "PBEsol relaxations and searches for lower states under strain of the perfect supercell, in the DFT code, 3 runs (128 atoms): 116 to 393 s each on 32 vCPUs (AMD EPYC).", "PBEsol relaxations and searches for lower states under strain, in the DFT code, 3 runs (128 atoms): 204 to 1,082 s each on 32 vCPUs (AMD EPYC).", "r²SCAN relaxation and search for lower states of the perfect supercell, in the DFT code (128 atoms): 123 s on 32 vCPUs (AMD EPYC).", "r²SCAN relaxation and search for lower states, in the DFT code (128 atoms): 216 s on 32 vCPUs (AMD EPYC).", "RPBE relaxation and search for lower states of the perfect supercell, in the DFT code (128 atoms): 76 s on 32 vCPUs (AMD EPYC).", "RPBE relaxation and search for lower states, in the DFT code (128 atoms): 160 s on 32 vCPUs (AMD EPYC)."]}